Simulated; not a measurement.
{"formula": "RbZnMnCl5", "space_group": "C2/c", "property": "band gap", "method": {"name": "HSE06, without phonons or spin–orbit coupling", "program": "dft"}, "notes": ["Whether the gap is direct is judged in the zone of the magnetic cell, which is twice as large as the crystal's primitive cell and folds its bands.", "Excitations within a partly filled d shell can absorb light far below this gap.", "The remaining notes are on the crystal's structure and ground state.", "r²SCAN+U+rVV10 can choose the wrong magnetic order, or give one to a crystal that really has none."], "structure": {"cell": {"a": 8.632, "b": 11.567, "c": 9.094, "beta": 111.83}, "sites": [["Rb", "4e", 0, 0.3475, 0.25], ["Zn", "4e", 0, 0.6882, 0.25], ["Mn", "4a", 0, 0, 0], ["Cl", "4e", 0, 0.0713, 0.25], ["Cl", "8f", 0.111, 0.2027, 0.6074], ["Cl", "8f", 0.1907, 0.4232, 0.9395]], "relaxed_in": "r²SCAN+U+rVV10 (U = 1.7 eV on Mn)", "starting_structure": "a calculated one from the Alexandria database"}, "values": {"band_gap_eV": 4.99, "gap_type": "indirect", "least_direct_gap_eV": 5.16, "sizes_of_the_largest_moments_within_atomic_spheres_μB": {"Mn": 4.43}}, "ground_state": {"method": "r²SCAN+U+rVV10", "program": "dft", "energy_above_hull_meV_per_atom": 15, "band_gap_eV": 4.17, "magnetic_order": "antiferromagnetic"}, "notes_on_the_results": {"on_the_method": {"known_error": "We have no test on such salts of divalent manganese, and in our tests on ten ionic halides without moments, to which it gave 4 to 6 eV, HSE06 was 1.1 to 2.6 eV narrower than the measured band gap."}}, "run_times": {"this_property": ["HSE06 single point with band energies (32 atoms, 8 k-points, bands at 4 k-points, spin-polarised): 3.2 min on 32 vCPUs (Intel Xeon)."]}}